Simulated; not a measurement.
{"guest": "H", "face": "Ir(211)", "about": "H on the face and between the atoms under it. That bears on whether it gathers at the face of a growing film of Ir, or is buried in it. The face was cut from the crystal with a = 3.86 Å. It has (111) terraces three atoms wide, between (100) steps.", "coverage": "1 H atom in the cell, or 1.4 on each nm²", "method": "Plane-wave PAW DFT in VASP 6.6.1, with its usual datasets at 450 eV. rev-vdW-DF2 made the structures, from the proposals of the learned potential PET-MAD. RPBE, BEEF-vdW and r²SCAN+rVV10 are single points on those, with all lengths scaled to each one's own lattice. The face is an ideal one, in a small cell with no other defect, and energies are electronic unless they say otherwise. The slab is Ir56, 10.1 Å thick with its lowest 16 atoms held, in a cell of 0.73 nm² by 23.7 Å. Its k-mesh is 3×3 for structures and 4×4 shifted for energies, which are extrapolated from a Gaussian smearing of 0.2 eV, and have a dipole correction. The slab's runs have no spin, and each state was tested for a magnet from one start in rev-vdW-DF2. Against rev-vdW-DF2's, lengths are +0.7% in RPBE, +0.6% in BEEF-vdW, -0.4% in r²SCAN+rVV10. A depth is measured from the surface that a ball of radius 4 Å traces as it rolls over the film's nuclei. An atom is on the face where that is negative, shallow down to 2.15 Å, and deep from there to 4.3 Å.", "search": "PET-MAD relaxed 224 starts of the atom, on the face and under it, and found 26 minima that leave the other atoms on their sites. DFT relaxed the lowest few of each zone, and also started in up to three shallow holes where PET-MAD has no minimum. A zone's state is the lowest that ended there. Any structure in which whole planes of the film had slid was set aside, even if lower, since these values are for the unfaulted film. PET-MAD then tried 0 bands between near minima, and 0 pushes of the atom. A top is the highest saddle that DFT converged on the lowest route that was found between two states, and was followed down on both sides. A route may begin at any site on the face whose depth is less than −0.8 Å, since moves along the face are taken to be easier. A lower state or route may exist, and a hop this near the face needn't have the bulk's barrier.", "known_errors": ["Our check against measurements, mostly quoted ones, had only lone atoms in pure metals, with no halogen and only two on a lattice site. It added the interstitials' zero-point energies. For the deepest H's energy against the enthalpy of solution in the bulk, in 14 cases (H), rev-vdW-DF2 was off by a mean 0.11 eV (24% of their mean size), and by 21% in the changes between them, which met our mark. The first figure is 42% in RPBE, 52% in BEEF-vdW and 23% in r²SCAN+rVV10. For the face's state against the deepest, beside the enthalpy of segregation, in 15 cases (C, S, Si and H), rev-vdW-DF2 was off by a mean 0.29 eV (23% of their mean size), and by 56% in the changes between them, which missed our mark. The first figure is 25% in RPBE, 25% in BEEF-vdW and 30% in r²SCAN+rVV10. Those on a lattice site were off by 0.70 eV (50%) and 0.75 eV (79%), against measurements that we had marked beforehand as weak.", "For the barriers against measured ones, most of which are of diffusion in the bulk and were set beside the inner hop's, in 15 cases (C, H, N and O), rev-vdW-DF2 was off by a mean 0.24 eV (18% of their mean size), and by 34% in the changes between them, which missed our mark. The first figure is 17% in RPBE, 19% in BEEF-vdW and 19% in r²SCAN+rVV10.", "In random samples, the differences between a case's states and tops moved by a mean 0.01 eV (1% of their mean size) and at most 0.10 eV, in 174 cases, with two more k-points each way in rev-vdW-DF2. Lone atoms' formation energies then moved by a mean 0.01 eV (1% of their mean size) and at most 0.14 eV, in 171 cases. The Bader charges' grid wasn't tested.", "Our DFT code, a second code with its own datasets, differed on the energies between states and tops by a mean 0.02 eV (1% of their mean size) and at most 0.14 eV, in 122 cases, and in r²SCAN+rVV10 by a mean 0.02 eV (1% of their mean size) and at most 0.15 eV, in 122 cases. It didn't repeat the formation energies.", "On lattice sites, a larger slab moved those differences in rev-vdW-DF2 by a mean 0.11 eV (13% of their mean size) and at most 0.53 eV, in 18 cases, and the formation energies by a mean 0.09 eV (5% of their mean size) and at most 0.59 eV, in 20 cases.", "Between the atoms, a larger slab moved those differences in rev-vdW-DF2 by a mean 0.08 eV (4% of their mean size) and at most 0.37 eV, in 9 cases, and the formation energies by a mean 0.05 eV (4% of their mean size) and at most 0.20 eV, in 9 cases.", "With three times the starts, on the same potential, 1 of 119 states and 1 of 15 tops were new or over 0.05 eV lower."], "states": {"on the face": {"formation_energy_eV": {"from": "½ H2, in the gas", "rev-vdW-DF2": -0.76, "RPBE": -0.63, "BEEF-vdW": -0.57, "r²SCAN+rVV10": -0.89, "range": "0.32 eV, 45% of their mean size", "signs": "agree"}, "in_rev-vdW-DF2": {"depth_Å": -1.42, "height_over_the_clean_face's_outermost_atoms_Å": 1.11, "nearest_neighbours_Å": {"Ir": [1.81, 1.81]}, "bader_charge_e": -0.14, "largest_move_of_a_film_atom_Å": 0.02, "strain_energy_of_the_film_without_its_guests_on_the_structures_mesh_eV": 0.01, "wavenumbers_cm-1": "414 921 1369", "it_and_its_neighbours_Å": "H 0.00 0.00 1.11; Ir -1.23 -0.76 0.02; Ir 0.50 1.36 0.02"}}, "shallow": {"formation_energy_eV": {"from": "½ H2, in the gas", "rev-vdW-DF2": 0.81, "RPBE": 0.88, "BEEF-vdW": 0.93, "r²SCAN+rVV10": 0.76, "range": "0.17 eV, 20% of their mean size", "signs": "agree"}, "energy_over_that_on_the_face_eV": {"rev-vdW-DF2": 1.57, "RPBE": 1.51, "BEEF-vdW": 1.5, "r²SCAN+rVV10": 1.65, "range": "0.15 eV, 10% of their mean size", "signs": "agree"}, "in_rev-vdW-DF2": {"depth_Å": 0.52, "height_over_the_clean_face's_outermost_atoms_Å": -1.68, "nearest_neighbours_Å": {"Ir": [1.76, 1.77, 1.79]}, "bader_charge_e": -0.06, "largest_move_of_a_film_atom_Å": 0.14, "strain_energy_of_the_film_without_its_guests_on_the_structures_mesh_eV": 0.31, "wavenumbers_cm-1": "658 1155 1210", "it_and_its_neighbours_Å": "H 0.00 0.00 -1.68; Ir -1.64 -0.54 -1.31; Ir 0.21 1.71 -1.31; Ir 1.12 -0.91 -0.62"}}, "deep": {"formation_energy_eV": {"from": "½ H2, in the gas", "rev-vdW-DF2": 1.04, "RPBE": 1.11, "BEEF-vdW": 1.17, "r²SCAN+rVV10": 1.02, "range": "0.15 eV, 14% of their mean size", "signs": "agree"}, "energy_over_that_on_the_face_eV": {"rev-vdW-DF2": 1.8, "RPBE": 1.74, "BEEF-vdW": 1.73, "r²SCAN+rVV10": 1.91, "range": "0.18 eV, 10% of their mean size", "signs": "agree"}, "in_rev-vdW-DF2": {"depth_Å": 3.14, "height_over_the_clean_face's_outermost_atoms_Å": -3.77, "nearest_neighbours_Å": {"Ir": [1.94, 1.96, 1.96, 2.0, 2.0, 2.01]}, "bader_charge_e": 0.01, "largest_move_of_a_film_atom_Å": 0.07, "strain_energy_of_the_film_without_its_guests_on_the_structures_mesh_eV": 0.15, "wavenumbers_cm-1": "333 357 396", "it_and_its_neighbours_Å": "H 0.00 0.00 -3.77; Ir 0.87 -0.71 -2.19; Ir -0.04 -1.77 -4.60; Ir 1.73 0.40 -4.60; Ir -1.82 -0.31 -3.00; Ir -0.06 1.85 -3.00; Ir -0.92 0.75 -5.39"}}}, "barriers": {"rates": "By transition-state theory for one atom, at kT/h over the highest in free energy of the top and the two states, with no tunnelling or count of equivalent paths. Only that atom vibrates, harmonically and as in rev-vdW-DF2, with modes under 50 cm⁻¹ raised to that. At a top it has the two modes across its own motion.", "°C": [200, 300, 400], "from the face to the shallow state": "rev-vdW-DF2's band along the straight way found no saddle, so any is too slight for it to resolve. The barrier is then about the rise from the lower state to the higher, and the way back is nearly free.", "from the shallow state to the deep state": {"route": "PET-MAD had no route, so DFT searched from the straight line between the two states.", "inward": {"barrier_eV": {"rev-vdW-DF2": 0.59, "RPBE": 0.57, "BEEF-vdW": 0.57, "r²SCAN+rVV10": 0.61, "range": "0.04 eV, 7% of their mean size"}, "rev-vdW-DF2_zero_point_change_to_the_top_eV": 0.01, "rev-vdW-DF2_prefactor_at_300_°C_per_s": "9.0e+12", "log10_rate_constant_per_s": {"rev-vdW-DF2": [6.6, 7.7, 8.5], "RPBE": [6.7, 7.9, 8.7], "BEEF-vdW": [6.8, 7.9, 8.7], "r²SCAN+rVV10": [6.3, 7.5, 8.3], "range": [0.5, 0.4, 0.4]}}, "outward": {"barrier_eV": {"rev-vdW-DF2": 0.36, "RPBE": 0.34, "BEEF-vdW": 0.33, "r²SCAN+rVV10": 0.36, "range": "0.03 eV, 9% of their mean size"}, "rev-vdW-DF2_zero_point_change_to_the_top_eV": 0.13, "rev-vdW-DF2_prefactor_at_300_°C_per_s": "2.6e+12", "log10_rate_constant_per_s": {"rev-vdW-DF2": [7.3, 8.2, 8.8], "RPBE": [7.5, 8.3, 8.9], "BEEF-vdW": [7.6, 8.4, 8.9], "r²SCAN+rVV10": [7.3, 8.2, 8.8], "range": [0.3, 0.2, 0.1]}}, "top_in_rev-vdW-DF2": {"depth_Å": 1.97, "height_over_the_clean_face's_outermost_atoms_Å": -2.63, "nearest_neighbours_Å": {"Ir": [1.72, 1.72, 1.72, 2.09]}, "bader_charge_e": -0.09, "largest_move_of_a_film_atom_Å": 0.16, "strain_energy_of_the_film_without_its_guests_on_the_structures_mesh_eV": 0.4, "wavenumbers_cm-1": "1532 1602", "it_and_its_neighbours_Å": "H 0.00 0.00 -2.63; Ir 0.30 1.64 -3.05; Ir -1.55 -0.62 -3.05; Ir 1.29 -1.05 -2.19; Ir -0.57 0.47 -0.67"}, "minima_on_its_two_sides_in_rev-vdW-DF2": {"outer": {"is": "shallow", "depth_Å": 1.48, "eV_against_the_top_on_the_structures_mesh": -0.19}, "inner": {"is": "deep", "depth_Å": 3.05, "eV_against_the_top_on_the_structures_mesh": -0.36}}}}, "run_times": ["rev-vdW-DF2 single points on a crystal at several volumes in VASP (1 atoms): 359 s on 16 vCPUs (AMD EPYC).", "RPBE single points on a crystal at several volumes in VASP (1 atoms): 35 s on 16 vCPUs (AMD EPYC).", "BEEF-vdW single points on a crystal at several volumes in VASP (1 atoms): 226 s on 16 vCPUs (Intel Xeon).", "r²SCAN+rVV10 single points on a crystal at several volumes in VASP (1 atoms): 80 s on 16 vCPUs (AMD EPYC).", "a search with the learned potential PET-MAD, 4 runs (56 to 57 atoms): 31 to 393 s each on 16 vCPUs (AMD EPYC, Intel Xeon).", "rev-vdW-DF2 relaxation of a slab in VASP, with the learned potential PET-MAD choosing the steps, 16 runs (56 to 57 atoms): 555 to 2,767 s each on 16 vCPUs (AMD EPYC, Intel Xeon).", "rev-vdW-DF2 single point on a slab in VASP, with Bader's charges by critic2, 7 runs (56 to 57 atoms): 417 to 995 s each on 16 vCPUs (AMD EPYC, Intel Xeon).", "RPBE, BEEF-vdW and r²SCAN+rVV10 single points on a slab in VASP, 5 runs (56 to 57 atoms): 1,759 to 3,429 s each on 16 vCPUs (AMD EPYC).", "rev-vdW-DF2 test for spin in VASP (56 atoms): 1,859 s on 16 vCPUs (AMD EPYC).", "rev-vdW-DF2 test for spin, force constants of a guest, and single point without it in VASP, 4 runs (57 atoms): 2,073 to 3,664 s each on 16 vCPUs (AMD EPYC, Intel Xeon).", "rev-vdW-DF2 band between two minima in VASP, with the learned potential PET-MAD choosing the steps, 2 runs (57 atoms): 5,816 to 9,375 s each on 32 vCPUs (AMD EPYC, Intel Xeon).", "rev-vdW-DF2 relaxation of a molecule, and its single points in four functionals, in VASP (2 atoms): 132 s on 16 vCPUs (AMD EPYC)."]}